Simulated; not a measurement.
{"formula": "MnH2C6O4S", "space_group": "C2/c", "property": "infrared spectrum", "method": {"name": "r²SCAN+rVV10, from the harmonic vibrations at Γ and the Born charges, with those charges from Berry phases, and with the electronic permittivity in HSE06", "program": "dft", "known_error": "In our tests of r²SCAN on 200 measured infrared and Raman lines of 41 crystals, half of the frequencies were within 1.6% and nine in ten within 7%, soft ones worst, but no intensity was compared with a measurement; none of those tests was on a magnet."}, "notes": ["In our tests HSE06's electronic permittivity was 5% below the measured one in MnO, and 7 to 25% below PBEsol+U's in four oxides.", "By symmetry, the optical modes are 20Ag + 22Bg, seen in Raman spectra alone; and 19Au + 20Bu, seen in infrared spectra alone.", "Only a few kinds of bond are examined in naming a mode's motion, so it may also stretch others.", "The magnetic order has less symmetry than the atoms, and the modes are averaged over its domains, so any splitting that it causes is left out.", "The lines are at their harmonic, transverse frequencies. Stability away from Γ wasn't calculated. Intensities are areas, averaged over directions and for a mole of the formula as it's written. A relative one has the largest as 100, and is null where symmetry forbids the line. Brackets give the direction of the field that is absorbed. Only the main shares of the kinetic energy are given.", "Harmonic stretches of bonds to H lie several per cent above the real ones.", "The remaining notes are on the crystal's structure and ground state.", "Without a U, the gap in r²SCAN+rVV10 of a compound with moments on an open d shell can be several times too narrow.", "r²SCAN+rVV10 can choose the wrong magnetic order, or give one to a crystal that really has none."], "caution": "Some of these results are doubtful; see the notes after them.", "values": {"infrared_active_lines": 39, "strongest_line_cm-1": 1555, "its_intensity_km_per_mol": 1362, "total_intensity_km_per_mol": 5795, "highest_polar_longitudinal_frequency_cm-1": 3240, "lines": [{"frequency_cm-1": 35, "symmetry": "Bu (⊥ b)", "relative_intensity": 0, "raman_active": false, "kinetic_energy": "S 58%", "motion": "turns C₆H₂O₄S groups"}, {"frequency_cm-1": 42, "symmetry": "Bg", "relative_intensity": null, "raman_active": true, "kinetic_energy": "S 64%, C 30%", "motion": "shifts C₆H₂O₄S groups"}, {"frequency_cm-1": 70, "symmetry": "Bg", "relative_intensity": null, "raman_active": true, "kinetic_energy": "S 35%, C 29%, Mn 19%"}, {"frequency_cm-1": 92, "symmetry": "Bg", "relative_intensity": null, "raman_active": true, "kinetic_energy": "O 52%, C 34%"}, {"frequency_cm-1": 93, "symmetry": "Bu (⊥ b)", "relative_intensity": 0, "raman_active": false, "kinetic_energy": "O 38%, S 32%, C 22%", "motion": "turns C₆H₂O₄S groups"}, {"frequency_cm-1": 141, "symmetry": "Ag", "relative_intensity": null, "raman_active": true, "kinetic_energy": "C 44%, O 30%, S 22%", "motion": "shifts C₆H₂O₄S groups"}, {"frequency_cm-1": 148, "symmetry": "Bg", "relative_intensity": null, "raman_active": true, "kinetic_energy": "Mn 35%, O 28%, C 18%"}, {"frequency_cm-1": 151, "symmetry": "Au (∥ b)", "relative_intensity": 0, "raman_active": false, "kinetic_energy": "O 62%, C 31%", "motion": "turns C₆H₂O₄S groups"}, {"frequency_cm-1": 158, "symmetry": "Bu (⊥ b)", "relative_intensity": 6, "raman_active": false, "kinetic_energy": "Mn 47%, O 22%, C 21%"}, {"frequency_cm-1": 164, "symmetry": "Ag", "relative_intensity": null, "raman_active": true, "kinetic_energy": "O 72%, C 23%", "motion": "turns C₆H₂O₄S groups"}, {"frequency_cm-1": 174, "symmetry": "Bg", "relative_intensity": null, "raman_active": true, "kinetic_energy": "O 51%, Mn 40%"}, {"frequency_cm-1": 181, "symmetry": "Au (∥ b)", "relative_intensity": 0, "raman_active": false, "kinetic_energy": "O 88%", "motion": "bends C₆H₂O₄S groups"}, {"frequency_cm-1": 186, "symmetry": "Ag", "relative_intensity": null, "raman_active": true, "kinetic_energy": "Mn 89%"}, {"frequency_cm-1": 192, "symmetry": "Bu (⊥ b)", "relative_intensity": 13, "raman_active": false, "kinetic_energy": "Mn 53%, O 42%"}, {"frequency_cm-1": 199, "symmetry": "Ag", "relative_intensity": null, "raman_active": true, "kinetic_energy": "C 52%, O 39%", "motion": "bends C₆H₂O₄S groups"}, {"frequency_cm-1": 207, "symmetry": "Au (∥ b)", "relative_intensity": 0, "raman_active": false, "kinetic_energy": "C 64%, O 25%", "motion": "bends C₆H₂O₄S groups"}, {"frequency_cm-1": 209, "symmetry": "Bu (⊥ b)", "relative_intensity": 0, "raman_active": false, "kinetic_energy": "C 41%, O 40%, S 16%", "motion": "bends C₆H₂O₄S groups"}, {"frequency_cm-1": 211, "symmetry": "Bg", "relative_intensity": null, "raman_active": true, "kinetic_energy": "C 42%, O 31%, Mn 19%", "motion": "bends C₆H₂O₄S groups"}, {"frequency_cm-1": 225, "symmetry": "Ag", "relative_intensity": null, "raman_active": true, "kinetic_energy": "O 65%, C 28%", "motion": "bends C₆H₂O₄S groups"}, {"frequency_cm-1": 235, "symmetry": "Bg", "relative_intensity": null, "raman_active": true, "kinetic_energy": "Mn 54%, O 23%"}, {"frequency_cm-1": 251, "symmetry": "Au (∥ b)", "relative_intensity": 4, "raman_active": false, "kinetic_energy": "Mn 52%, O 21%"}, {"frequency_cm-1": 269, "symmetry": "Bg", "relative_intensity": null, "raman_active": true, "kinetic_energy": "O 76%, C 15%", "motion": "bends C₆H₂O₄S groups"}, {"frequency_cm-1": 294, "symmetry": "Bu (⊥ b)", "relative_intensity": 5, "raman_active": false, "kinetic_energy": "O 63%, C 26%", "motion": "bends C₆H₂O₄S groups"}, {"frequency_cm-1": 303, "symmetry": "Bg", "relative_intensity": null, "raman_active": true, "kinetic_energy": "O 50%, C 36%", "motion": "bends C₆H₂O₄S groups"}, {"frequency_cm-1": 306, "symmetry": "Bu (⊥ b)", "relative_intensity": 4, "raman_active": false, "kinetic_energy": "O 53%, C 26%, Mn 19%", "motion": "bends C₆H₂O₄S groups"}, {"frequency_cm-1": 324, "symmetry": "Ag", "relative_intensity": null, "raman_active": true, "kinetic_energy": "O 84%", "motion": "bends C₆H₂O₄S groups"}, {"frequency_cm-1": 359, "symmetry": "Au (∥ b)", "relative_intensity": 3, "raman_active": false, "kinetic_energy": "O 76%", "motion": "bends C₆H₂O₄S groups"}, {"frequency_cm-1": 378, "symmetry": "Bu (⊥ b)", "relative_intensity": 3, "raman_active": false, "kinetic_energy": "O 61%, C 23%", "motion": "bends C₆H₂O₄S groups"}, {"frequency_cm-1": 402, "symmetry": "Bg", "relative_intensity": null, "raman_active": true, "kinetic_energy": "O 62%, C 19%", "motion": "bends C₆H₂O₄S groups"}, {"frequency_cm-1": 443, "symmetry": "Au (∥ b)", "relative_intensity": 5, "raman_active": false, "kinetic_energy": "O 50%, S 31%, C 15%", "motion": "bends C₆H₂O₄S groups"}, {"frequency_cm-1": 446, "symmetry": "Ag", "relative_intensity": null, "raman_active": true, "kinetic_energy": "O 49%, S 35%", "motion": "bends C₆H₂O₄S groups"}, {"frequency_cm-1": 469, "symmetry": "Bu (⊥ b)", "relative_intensity": 0, "raman_active": false, "kinetic_energy": "C 70%", "motion": "bends C₆H₂O₄S groups"}, {"frequency_cm-1": 469, "symmetry": "Bg", "relative_intensity": null, "raman_active": true, "kinetic_energy": "C 70%", "motion": "bends C₆H₂O₄S groups"}, {"frequency_cm-1": 498, "symmetry": "Au (∥ b)", "relative_intensity": 0, "raman_active": false, "kinetic_energy": "O 75%, C 23%", "motion": "bends C₆H₂O₄S groups"}, {"frequency_cm-1": 499, "symmetry": "Ag", "relative_intensity": null, "raman_active": true, "kinetic_energy": "O 71%, C 24%", "motion": "bends C₆H₂O₄S groups"}, {"frequency_cm-1": 627, "symmetry": "Au (∥ b)", "relative_intensity": 0, "raman_active": false, "kinetic_energy": "C 67%, S 17%", "motion": "bends C₆H₂O₄S groups"}, {"frequency_cm-1": 628, "symmetry": "Ag", "relative_intensity": null, "raman_active": true, "kinetic_energy": "C 67%, S 17%", "motion": "bends C₆H₂O₄S groups"}, {"frequency_cm-1": 636, "symmetry": "Bg", "relative_intensity": null, "raman_active": true, "kinetic_energy": "C 51%, O 42%", "motion": "bends C₆H₂O₄S groups"}, {"frequency_cm-1": 637, "symmetry": "Bu (⊥ b)", "relative_intensity": 4, "raman_active": false, "kinetic_energy": "C 50%, O 42%", "motion": "bends C₆H₂O₄S groups"}, {"frequency_cm-1": 680, "symmetry": "Ag", "relative_intensity": null, "raman_active": true, "kinetic_energy": "C 61%, O 21%", "motion": "bends C₆H₂O₄S groups"}, {"frequency_cm-1": 684, "symmetry": "Au (∥ b)", "relative_intensity": 1, "raman_active": false, "kinetic_energy": "C 60%, O 21%", "motion": "bends C₆H₂O₄S groups"}, {"frequency_cm-1": 739, "symmetry": "Au (∥ b)", "relative_intensity": 2, "raman_active": false, "kinetic_energy": "H 73%, C 25%", "motion": "bends C₆H₂O₄S groups"}, {"frequency_cm-1": 740, "symmetry": "Ag", "relative_intensity": null, "raman_active": true, "kinetic_energy": "H 73%, C 24%", "motion": "bends C₆H₂O₄S groups"}, {"frequency_cm-1": 750, "symmetry": "Bu (⊥ b)", "relative_intensity": 6, "raman_active": false, "kinetic_energy": "C 48%, O 45%", "motion": "bends C₆H₂O₄S groups"}, {"frequency_cm-1": 757, "symmetry": "Bg", "relative_intensity": null, "raman_active": true, "kinetic_energy": "C 50%, O 41%", "motion": "bends C₆H₂O₄S groups"}, {"frequency_cm-1": 771, "symmetry": "Bu (⊥ b)", "relative_intensity": 13, "raman_active": false, "kinetic_energy": "C 61%, H 20%, O 19%", "motion": "bends C₆H₂O₄S groups"}, {"frequency_cm-1": 771, "symmetry": "Bg", "relative_intensity": null, "raman_active": true, "kinetic_energy": "C 59%, O 23%, H 18%", "motion": "bends C₆H₂O₄S groups"}, {"frequency_cm-1": 833, "symmetry": "Bu (⊥ b)", "relative_intensity": 3, "raman_active": false, "kinetic_energy": "H 60%, C 37%", "motion": "bends C₆H₂O₄S groups"}, {"frequency_cm-1": 833, "symmetry": "Bg", "relative_intensity": null, "raman_active": true, "kinetic_energy": "H 60%, C 37%", "motion": "bends C₆H₂O₄S groups"}, {"frequency_cm-1": 835, "symmetry": "Au (∥ b)", "relative_intensity": 3, "raman_active": false, "kinetic_energy": "C 72%, O 20%", "motion": "bends C₆H₂O₄S groups"}, {"frequency_cm-1": 836, "symmetry": "Ag", "relative_intensity": null, "raman_active": true, "kinetic_energy": "C 78%", "motion": "bends C₆H₂O₄S groups"}, {"frequency_cm-1": 844, "symmetry": "Au (∥ b)", "relative_intensity": 0, "raman_active": false, "kinetic_energy": "C 54%, O 41%"}, {"frequency_cm-1": 847, "symmetry": "Ag", "relative_intensity": null, "raman_active": true, "kinetic_energy": "O 49%, C 46%"}, {"frequency_cm-1": 876, "symmetry": "Bu (⊥ b)", "relative_intensity": 0, "raman_active": false, "kinetic_energy": "C 55%, S 23%, H 17%", "motion": "stretches C–S antisymmetrically"}, {"frequency_cm-1": 877, "symmetry": "Bg", "relative_intensity": null, "raman_active": true, "kinetic_energy": "C 55%, S 23%, H 18%", "motion": "stretches C–S antisymmetrically"}, {"frequency_cm-1": 884, "symmetry": "Au (∥ b)", "relative_intensity": 7, "raman_active": false, "kinetic_energy": "C 70%, H 20%", "motion": "stretches C–S symmetrically"}, {"frequency_cm-1": 888, "symmetry": "Ag", "relative_intensity": null, "raman_active": true, "kinetic_energy": "C 71%, H 20%", "motion": "stretches C–S symmetrically"}, {"frequency_cm-1": 1068, "symmetry": "Bu (⊥ b)", "relative_intensity": 0, "raman_active": false, "kinetic_energy": "C 54%, O 31%, H 15%", "motion": "stretches C–C"}, {"frequency_cm-1": 1071, "symmetry": "Bg", "relative_intensity": null, "raman_active": true, "kinetic_energy": "C 54%, O 30%, H 15%", "motion": "stretches C–C"}, {"frequency_cm-1": 1149, "symmetry": "Ag", "relative_intensity": null, "raman_active": true, "kinetic_energy": "H 60%, C 27%", "motion": "bends C₆H₂O₄S groups"}, {"frequency_cm-1": 1151, "symmetry": "Au (∥ b)", "relative_intensity": 0, "raman_active": false, "kinetic_energy": "H 60%, C 28%", "motion": "bends C₆H₂O₄S groups"}, {"frequency_cm-1": 1168, "symmetry": "Bu (⊥ b)", "relative_intensity": 0, "raman_active": false, "kinetic_energy": "H 61%, C 36%", "motion": "bends C₆H₂O₄S groups"}, {"frequency_cm-1": 1169, "symmetry": "Bg", "relative_intensity": null, "raman_active": true, "kinetic_energy": "H 60%, C 36%", "motion": "bends C₆H₂O₄S groups"}, {"frequency_cm-1": 1355, "symmetry": "Au (∥ b)", "relative_intensity": 59, "raman_active": false, "kinetic_energy": "C 59%, O 31%", "motion": "stretches C–O symmetrically"}, {"frequency_cm-1": 1355, "symmetry": "Bu (⊥ b)", "relative_intensity": 17, "raman_active": false, "kinetic_energy": "C 73%, O 27%", "motion": "stretches C–O"}, {"frequency_cm-1": 1370, "symmetry": "Bg", "relative_intensity": null, "raman_active": true, "kinetic_energy": "C 71%, O 29%", "motion": "stretches C–O"}, {"frequency_cm-1": 1374, "symmetry": "Ag", "relative_intensity": null, "raman_active": true, "kinetic_energy": "C 61%, O 26%"}, {"frequency_cm-1": 1425, "symmetry": "Au (∥ b)", "relative_intensity": 8, "raman_active": false, "kinetic_energy": "C 95%", "motion": "stretches C–C antisymmetrically"}, {"frequency_cm-1": 1428, "symmetry": "Ag", "relative_intensity": null, "raman_active": true, "kinetic_energy": "C 95%", "motion": "stretches C–C antisymmetrically"}, {"frequency_cm-1": 1460, "symmetry": "Au (∥ b)", "relative_intensity": 50, "raman_active": false, "kinetic_energy": "C 90%", "motion": "stretches C–C antisymmetrically"}, {"frequency_cm-1": 1484, "symmetry": "Ag", "relative_intensity": null, "raman_active": true, "kinetic_energy": "C 88%", "motion": "stretches C–C antisymmetrically"}, {"frequency_cm-1": 1508, "symmetry": "Bg", "relative_intensity": null, "raman_active": true, "kinetic_energy": "C 84%"}, {"frequency_cm-1": 1512, "symmetry": "Bu (⊥ b)", "relative_intensity": 97, "raman_active": false, "kinetic_energy": "C 87%", "motion": "stretches C–C antisymmetrically"}, {"frequency_cm-1": 1551, "symmetry": "Bg", "relative_intensity": null, "raman_active": true, "kinetic_energy": "C 83%, O 15%"}, {"frequency_cm-1": 1553, "symmetry": "Ag", "relative_intensity": null, "raman_active": true, "kinetic_energy": "C 72%, O 28%", "motion": "stretches C–O antisymmetrically"}, {"frequency_cm-1": 1555, "symmetry": "Bu (⊥ b)", "relative_intensity": 100, "raman_active": false, "kinetic_energy": "C 81%, O 18%", "motion": "stretches C–O antisymmetrically"}, {"frequency_cm-1": 1567, "symmetry": "Au (∥ b)", "relative_intensity": 6, "raman_active": false, "kinetic_energy": "C 72%, O 28%", "motion": "stretches C–O antisymmetrically"}, {"frequency_cm-1": 3238, "symmetry": "Bu (⊥ b)", "relative_intensity": 0, "raman_active": false, "kinetic_energy": "H 92%", "motion": "stretches C–H"}, {"frequency_cm-1": 3239, "symmetry": "Bg", "relative_intensity": null, "raman_active": true, "kinetic_energy": "H 92%", "motion": "stretches C–H"}, {"frequency_cm-1": 3240, "symmetry": "Ag", "relative_intensity": null, "raman_active": true, "kinetic_energy": "H 91%", "motion": "stretches C–H"}, {"frequency_cm-1": 3240, "symmetry": "Au (∥ b)", "relative_intensity": 0, "raman_active": false, "kinetic_energy": "H 91%", "motion": "stretches C–H"}]}, "structure": {"cell": {"a": 4.562, "b": 26.264, "c": 6.033, "beta": 110.16}, "sites": [["Mn", "4e", 0, 0.2228, 0.25], ["H", "8f", 0.2246, 0.4277, 0.9668], ["C", "8f", 0.071, 0.369, 0.1611], ["C", "8f", 0.1227, 0.4173, 0.0976], ["C", "8f", 0.1399, 0.3248, 0.0345], ["O", "8f", 0.0236, 0.2842, 0.4881], ["O", "8f", 0.1518, 0.1696, 0.0547], ["S", "4e", 0, 0.4624, 0.25]], "relaxed_in": "r²SCAN+rVV10", "starting_structure": "a measured one from the Crystallography Open Database"}, "ground_state": {"method": "r²SCAN+rVV10", "program": "dft", "energy_above_hull_meV_per_atom": 200, "magnetic_order": "antiferromagnetic"}, "notes_on_the_results": {"notes": ["The second strongest line, at 1512 cm⁻¹, is 97% as strong as the strongest, so a small error could make them change places.", "The Born charges, as means over directions and each element's atoms, are 2.42 for Mn, 0.16 for H, 0.57 for C, −1.52 for O and −0.07 for S. A line's dipole needn't follow from the mean Born charges, since their principal values run from −1.05 to 3.11 for C and from −2.84 to −0.57 for O."]}, "run_times": {"this_property": ["r²SCAN+rVV10 finite-difference Γ-point phonons with their ground state (56 atoms, 24 k-points, spin-polarised): 85 min on 16 vCPUs (AMD EPYC).", "r²SCAN+rVV10 single point with Berry-phase polarisation, 85 runs (56 atoms, 60 k-points, spin-polarised): 48 s to 1.9 min each on 16 vCPUs, summing to 2.3 h.", "HSE06 single point (56 atoms, 6 k-points, spin-polarised): 82 s on 16 vCPUs (AMD EPYC).", "HSE06 DFPT permittivity and Born charges with their ground state (56 atoms, 6 k-points, further k-points of its own for the field's response, spin-polarised): 9.8 min on 32 vCPUs (AMD EPYC).", "Together these used 64 vCPU-hours."]}}